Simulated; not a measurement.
{"formula": "SCl2", "space_group": "P2_12_12_1", "property": "band gap", "method": {"name": "HSE06, without phonons or spin–orbit coupling, but for the values that name the coupling", "program": "dft", "known_error": ""}, "notes": ["HSE06's band edges were sought on its k-mesh, at points where the ground state's bands lie at or near their edges, and where its own levels pointed to a narrower gap. So a place that symmetry doesn't fix is usually taken from those bands, and is only rough.", "Coordinates of k are in the reciprocal axes of the conventional cell."], "values": {"band_gap_eV": 3.25, "gap_type": "indirect", "valence_top_at": "zone-boundary point k = (0.5, 0.5, 0)", "conduction_bottom_at": "Γ", "least_direct_gap_eV": 3.31, "least_direct_gap_at": "near k = (0.09, 0, 0)", "band_gap_with_spin_orbit_eV": 3.25}, "structure": {"cell": {"a": 3.936, "b": 9.079, "c": 16.91}, "sites": [["S", "4a", 0.129, 0.2088, 0.3553], ["S", "4a", 0.2343, 0.3031, 0.8096], ["Cl", "4a", 0.0289, 0.2974, 0.921], ["Cl", "4a", 0.0229, 0.5199, 0.0917], ["Cl", "4a", 0.0587, 0.4983, 0.7669], ["Cl", "4a", 0.0686, 0.8646, 0.0733]], "relaxed_in": "r²SCAN+rVV10", "starting_structure": "a measured one from the Crystallography Open Database"}, "ground_state": {"method": "r²SCAN+rVV10", "program": "dft", "energy_above_hull_meV_per_atom": 61, "band_gap_eV": 2.24, "magnetic_order": "none"}, "notes_on_the_results": {"notes": ["Spin–orbit coupling doesn't change the gap in r²SCAN on this structure, and so is taken not to change HSE06's.", "The remaining notes are on the crystal's structure and ground state.", "Its volume ends 6% smaller than in the measured structure from which it began. The calculation leaves out thermal and zero-point expansion."]}, "run_times": {"this_property": ["HSE06 single point with band energies (24 atoms, 24 k-points, bands at 5 k-points): 51 s on 32 vCPUs (Intel Xeon).", "r²SCAN single point (24 atoms, 16 k-points): 17 s on 4 vCPUs (Intel Xeon).", "r²SCAN single point (24 atoms, 72 k-points): 12 s on 16 vCPUs (Intel Xeon).", "r²SCAN single point with band energies, 2 runs (24 atoms, 16 k-points): 13 s (bands at 25 k-points) and 18 s (bands at 43 k-points) on 16 vCPUs.", "r²SCAN+SOC single point with band energies (24 atoms, 16 k-points, with a search for the band edges over many further k-points): 4.1 min on 16 vCPUs (Intel Xeon).", "Together these used 1.8 vCPU-hours.", "Of these, the runs added for a study of the band edges with spin–orbit coupling (methods run: r²SCAN, r²SCAN+SOC) used 78 vCPU-minutes.", "A calculation may also rest on runs that weren't added for it."]}}